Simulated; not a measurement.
{"film": "amorphous In–Ga–Zn oxide (In:Ga:Zn = 2:2:1)", "defect": "one F in place of an O", "series": "F atoms in place of O in amorphous In–Ga–Zn oxide (In:Ga:Zn = 2:2:1), from site to site", "method": "Plane-wave PAW DFT in our DFT code, at the one k-point (¼, ¼, ¼) and at the film's own fixed lattice. r²SCAN found the structures, with the middle of a smooth cutoff at 330 eV in the searches and then at 540 eV. HSE06, DD-PBE0 and HISS are single points at those structures, at 510 eV. DD-PBE0 has 1/ε∞ = 0.278 of exact exchange, by the film's calculated ε∞, and HISS is a double range-separated hybrid. An even number of electrons was relaxed without spin, and then tested for a lower magnetic state in r²SCAN, but not in the hybrids. \"HSE06, relaxed\" is no single point, but has each structure converged again in HSE06. At each charge DFT relaxed starting structures about the site. Where a first round of those gave a form of the wanted sort, with an even number of electrons, a learned potential proposed more. The lowest form of that sort was taken, which needn't be the lowest in the cell. Where hops were searched, it then settled, step by step, into any lower minimum that it reaches with its charge kept, either over less than 0.2 eV or, if that minimum is no hop away, by a way no higher than its lowest hop. The film wasn't annealed about it. At +1 it's the ion F⁻ at the chosen O's site, or within 2.5 Å of it. At −1, r²SCAN searched for a form that traps two further electrons on metals, of which one lies within 4.2 Å of that site or of the ion. Where there is none, or the level (+1/−1) lies over the conduction edge, it's a shallow donor as far as this search shows, and any such trap is at most metastable. Its starts had the ion at or beside its site, so that form and level are for an ion that has had no time to diffuse away. Parting into a neutral vacancy and a distant ion is often lower, and is estimated apart, where both were calculated. That adds the vacancy's formation energy to that of the added ion that is its cell's lowest in r²SCAN, with no interaction or barrier. Charge 0 wasn't searched, since all three traps of one electron that we tested gave it to the band in a larger cell. A formation energy has the Fermi level at the same method's conduction edge, counts F from ½F₂ and O from ½O₂ at rest, and has Kumagai and Oba's correction for a charge's images. A level (q/q′) is the Fermi level at which those charges' lowest forms tie. Unless they say otherwise, levels are counted from the same method's conduction edge in the perfect cell, with its atoms at rest, so a positive one is in the band. The valence edge is that cell's highest filled level, and a level under it means that the holes would rather be in the band. Two charges' forms may lie at different places, and what is calculated from both then includes the energy of that move. The edges are from a 2×2×2 mesh through Γ. Electrons that spread over more than a quarter of the atoms are the band's, and give no value. Atoms' charges and spins, lengths and harmonic wavenumbers are r²SCAN's, the last with all but the defect's own atoms held. A free energy adds the ideal gases, those atoms' modes and an O₂'s spin states, less the chosen O's three modes for each O of the film that those atoms include or replace, and no other change in the film's vibrations or edges. To see whether the glass itself had relaxed, each of r²SCAN's forms was undone and relaxed, which can miss a gain. A form one hop away wasn't, and may include one. It's the end of a hop that was recorded, and others may end lower. In, Ga and Zn count as bonded to O, F or N within 2.65, 2.35 and 2.5 Å, and to Cl within 0.35 more. Two anions are bonded within 2.1 Å, or 2.3 with Cl. A metal's count of O leaves out an added O₂. Its bond to O is broken or made if it passes that length by 0.15 Å on both sides. Coordinates are in Å from the middle of the defect's anions, or from the O that has most of a lone hole, as are a form's distances to the chosen site and to other forms. The film's change leaves out any atom that is added or taken out, with its bonds.", "film's_making": "The film is modelled by 8 cubic, periodic and stoichiometric cells of 168 atoms, with no surface and no hydrogen of their own. A learned potential cooled each from a melt, at 10 K/ps from 1,900 to 700 K, at no pressure. r²SCAN relaxed the cells to zero pressure, though a cube keeps a shear stress of about 1 GPa, and aged them: it put a vacancy (neutral, and +2) or a proton at each O, or a hydride beside each metal atom, relaxed, undid that and relaxed again, and kept any form that was over 0.04 eV lower with no O–O or metal–metal bond. A wider search can still find lower ones. A sputtered or ALD film isn't made so, and its structure may differ.", "known_errors": "At 30 sites of ten such defects in three compositions, r²SCAN's search was repeated with up to twice the starts and other random shakes. Of their 55 forms, 51 kept their energy within 0.05 eV. The other four differed by 0.3 to 0.5 eV (20 to 35% of r²SCAN's mean gap), two each way, so a search can miss a lower form. The two that fell were among the five traps beside F or Cl, so the level (+1/−1) may well be too high, there by 0.15 eV. In cells four times as large, relaxed again in r²SCAN at the lower cutoff and with no new search, 55 formation energies moved by 0.13 eV, and 39 levels by 0.12 (root mean squares; both about 9% of that gap). Those of charged added O, of two holes and of two trapped electrons moved by up to 0.5. At the same structures, 16 r²SCAN levels differed in VASP by 0.04 eV, and 47 formation energies by 0.08 (root mean squares; 3 and 6% of that gap). From each method's conduction edge, 27 two-electron levels of added O, and of N, F or Cl in an O's place, lay on average 0.60 eV higher in r²SCAN than in the RPA with G₀W₀'s edge, and 0.42 higher in HSE06 (20 and 14% of G₀W₀'s gap). DD-PBE0's and HISS's differed from the RPA's by 2 and 4% of it (root mean squares).", "lab_check": "No energy or level of this defect in an amorphous film was compared with a measurement, so those and their trends with composition are unchecked. In crystals, the enthalpies of making ZnF₂ and GaF₃ from their metals' oxides and F₂, with O₂ given off, were compared with measured ones, at 298 K and with r²SCAN's harmonic modes. HSE06's were 2.5% off (0.05 eV for each F; a root mean square), within our bar of 0.2 eV, r²SCAN's and DD-PBE0's 3%, and HISS's 6%. In crystalline In₂O₃ and ZnO, r²SCAN's search found no form that traps further electrons. That agrees with measured films of In₂O₃ and (Mg,Zn)O, in which F is a shallow donor, though most of their F gives no carrier. HSE06's gap of amorphous InGaZnO₄ is 21% under measured ones, and DD-PBE0's and HISS's are 8 to 9% over.", "cell": {"atoms": "In28 Ga28 Zn14 O98", "side_Å": 13.03, "film's_density_g/cm³": 5.88}, "site": "cell 6, site 84 (InGa2), an O that was chosen at random, apart from its cell's others", "that_O_in_the_perfect_film": {"its_metals_(and_how_many_O_each_has)": "Ga at 1.83 Å (4 O), Ga at 1.87 Å (5 O), In at 2.19 Å (5 O)", "Bader_charge_e": -1.32, "electron's_potential_energy_over_the_mean_at_O_eV": 0.11, "atoms_within_3.5_Å_of_it_xyz": "O 0.00 0.00 0.00; Ga 0.67 -0.96 -1.40; Ga 0.82 1.53 0.70; In 0.95 -1.27 1.51; O 0.85 0.70 2.43; O 1.44 -2.31 -0.35; O 2.65 0.75 0.51; O -0.85 -1.28 -2.37; Ga -2.30 -0.37 -1.65; O -2.10 1.43 -1.40; O -0.89 2.51 1.21; O -2.87 -0.62 0.13; O -0.91 -2.27 1.76; O 2.07 -0.27 -2.30; Ga -2.35 -1.17 1.86; In -2.73 1.57 0.70; O 1.25 3.04 -0.27"}, "cell's_gap_eV": {"r²SCAN": 1.48, "HSE06": 2.6, "DD-PBE0": 3.57, "HISS": 3.51, "HSE06, relaxed": 2.67}, "calculated_static_permittivity_in_the_correction": 12.5, "charges": [{"charge": "+1", "starting_structures": "26", "it_is": "a fluoride ion", "its_anions": [{"atom": "F", "its_metals_(and_how_many_O_each_has)": "Ga at 1.90 Å (3 O), Ga at 1.98 Å (4 O), In at 2.52 Å (4 O)", "Bader_charge_e": -0.8}], "from_the_chosen_site_Å": 0.25, "film's_change": {"furthest_move": "O by 0.22 Å"}, "atoms_within_3.5_Å_xyz": "F 0.00 0.00 0.00; Ga 0.70 -1.18 -1.32; Ga 0.87 1.49 0.96; In 1.09 -1.43 1.77; O 0.68 0.48 2.53; O -0.88 -1.42 -2.15; O 2.57 0.56 0.73; O 1.45 -2.35 -0.11; O -2.12 1.31 -1.20; Ga -2.34 -0.48 -1.45; O -0.87 2.37 1.37; O -2.81 -0.70 0.35; O 2.05 -0.36 -2.12; O -0.85 -2.31 1.88; O 1.28 2.92 -0.10; In -2.76 1.47 0.91; Ga -2.32 -1.25 2.09", "its_own_atoms'_wavenumbers_cm⁻¹": [474, 315, 199], "formation_energy_eV": {"r²SCAN": -0.86, "HSE06": -0.61, "DD-PBE0": -0.21, "HISS": -0.25, "HSE06, relaxed": -0.57}, "of_which_the_images'_correction_in_r²SCAN_eV": 0.13, "to_add_for_a_free_energy_eV": {"against": "1 bar of F₂ and 0.2 bar of O₂", "100 °C": -0.07, "250 °C": -0.09, "400 °C": -0.12}}, {"charge": "−1", "starting_structures": "43, of which 31 shared their charge with a band, or had no bond to hold it", "it_is": "a fluoride ion, with two electrons trapped near it", "its_anions": [{"atom": "F", "its_metals_(and_how_many_O_each_has)": "Ga at 1.90 Å (3 O), Ga at 2.03 Å (4 O), In at 2.47 Å (5 O)", "Bader_charge_e": -0.81}], "trapped_electrons": {"of_the_highest_filled_level": "Ga with 3 O has 26% (and gains 0.72 e), In with 5 O has 14% (and gains 0.36 e)", "closest_of_those_metals": "Ga–In at 2.59 Å, against 2.99 in the perfect film"}, "from_the_chosen_site_Å": 0.28, "film's_change": {"furthest_move": "O by 1.36 Å", "move_over_0.5_Å": "4 O and 1 Ga", "bonds_broken": "1 In–O and 1 Ga–O", "bonds_made": "1 In–O and 1 Ga–O"}, "atoms_within_3.5_Å_xyz": "F 0.00 0.00 0.00; Ga 0.63 -1.20 -1.33; Ga 0.85 1.49 1.09; In 0.99 -1.41 1.77; O 2.51 0.46 0.85; O 1.35 -2.38 -0.12; O 0.55 0.47 2.64; O -2.32 1.06 -1.02; O -0.87 -1.37 -2.32; Ga -2.42 -0.67 -1.53; O 2.02 -0.41 -2.11; O -0.84 2.44 1.47; Ga -2.34 -1.14 1.60; O 1.33 2.84 -0.07; O -0.91 -2.33 1.91; O -2.73 -1.78 -0.14; In -2.79 1.38 1.18", "its_own_atoms'_wavenumbers_cm⁻¹": [452, 302, 196], "trapped_electrons'_Kohn–Sham_level_from_the_conduction_edge_eV": {"r²SCAN": -0.32, "HSE06": -0.9, "DD-PBE0": -1.75, "HISS": -1.41, "HSE06, relaxed": -1.03}, "formation_energy_eV": {"r²SCAN": 0.62, "HSE06": 0.56, "DD-PBE0": 0.19, "HISS": 0.47, "HSE06, relaxed": 0.51}, "of_which_the_images'_correction_in_r²SCAN_eV": 0.04, "to_add_for_a_free_energy_eV": {"against": "1 bar of F₂ and 0.2 bar of O₂", "100 °C": -0.07}}], "between_the_charges'_forms_in_r²SCAN_Å": {"+1 and −1": 0.1}, "levels_from_the_conduction_edge_eV": {"(+1/−1)": {"r²SCAN": 0.74, "HSE06": 0.58, "DD-PBE0": 0.2, "HISS": 0.36, "HSE06, relaxed": 0.54}}, "stablest_of_these_charges_at_the_conduction_edge,_before_any_hop": {"r²SCAN": "+1", "HSE06": "+1", "DD-PBE0": "+1", "HISS": "+1", "HSE06, relaxed": "+1"}, "those_methods_agree_on_it": true, "notes": ["At charge −1, in r²SCAN, the highest filled level lies within 0.55 eV of the conduction edge, so in a larger cell the band may take its electrons.", "In r²SCAN, HSE06, DD-PBE0, HISS and relaxed HSE06 it's a shallow donor here, unless the ion can leave its site behind, and this form at −1 is at most metastable."], "note_on_the_runs": "A run of rough relaxations has up to four, with the time of all and the steps of the longest.", "run_times": ["rough r²SCAN relaxations of a search, in our DFT code, 29 runs (168 atoms): 93 to 1,621 s each on 4 vCPUs (AMD EPYC, Intel Xeon).", "relaxations with a learned potential, and not DFT (168 atoms): 6 s on one shared H100.", "r²SCAN relaxation and single point, in our DFT code, 3 runs (168 atoms): 297 to 343 s each on 8 vCPUs (AMD EPYC, Intel Xeon).", "single points in HSE06, DD-PBE0, HISS, with the search for lower states, in our DFT code, 2 runs (168 atoms): 40 to 60 s each on one H100.", "HSE06 relaxation and single point, in our DFT code, 2 runs (168 atoms): 24 to 38 s each on one H100.", "r²SCAN force constants by finite differences, in our DFT code, 3 runs (168 atoms): 191 to 295 s each on 8 vCPUs (AMD EPYC, Intel Xeon).", "the molecule F₂ in each method, with its modes, in our DFT code (2 atoms): 147 s on 8 vCPUs (AMD EPYC).", "the molecule O₂ in each method, in our DFT code (2 atoms): 53 s on one H100.", "rough r²SCAN relaxations of a search, in our DFT code (168 atoms): 37 s on 8 vCPUs (AMD EPYC).", "single points in HSE06, DD-PBE0, HISS, with the search for lower states, in our DFT code (168 atoms): 38 s on one H200.", "HSE06 relaxation and single point, in our DFT code (168 atoms): 22 s on one H200.", "single points in r²SCAN, HSE06, DD-PBE0, HISS, with the search for lower states, in our DFT code (168 atoms): 126 s on one H200.", "single points in HSE06, with the search for lower states, in our DFT code (168 atoms): 36 s on one H200."]}